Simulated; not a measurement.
{"formula": "Hf4Ru5Ga", "space_group": "P4/mmm", "property": "Bader charges", "method": {"name": "r²SCAN, with Bader's analysis of the density", "program": "our DFT code", "known_error": "In our tests on over 100 crystals, our DFT code's and VASP's mean charges of an element differed by 0.01 e in the median, and by about 0.3 e at most, in perchlorates, where our DFT code's match a calculation with all the electrons."}, "notes": ["Sites are numbered by element in the order of the structure's list, and are given only where an element's atoms differ by 0.05 e or more.", "A Bader charge is not an oxidation state: in a salt it's usually smaller, and in an alloy it also counts how the atoms share the space.", "Our own script averages the atoms' charges, and gives any maximum of the density on a bond between two like atoms of a non-metal or metalloid to those atoms.", "Electrons between the atoms, as in an electride, count as an atom's unless the density has a maximum there.", "The values leave out spin–orbit coupling."], "structure": {"cell": {"a": 3.209, "c": 15.734}, "sites": [["Hf", "2g", 0, 0, 0.1038], ["Hf", "2g", 0, 0, 0.3113], ["Ru", "1c", 0.5, 0.5, 0], ["Ru", "2h", 0.5, 0.5, 0.2045], ["Ru", "2h", 0.5, 0.5, 0.409], ["Ga", "1b", 0, 0, 0.5]], "relaxed_in": "r²SCAN", "starting_structure": "a calculated one from the Open Quantum Materials Database"}, "values": {"mean_charges_e": {"Hf": 1.59, "Ru": -1.34, "Ga": 0.35}, "charges_of_unlike_sites_e": {"Ru1": -1.55, "Ru2": -1.54, "Ru3": -1.04}, "mean_basin_volumes_Å3": {"Hf": 12.6, "Ru": 19.8, "Ga": 12.4}}, "ground_state": {"method": "r²SCAN", "program": "our DFT code", "energy_above_hull_meV_per_atom": 7, "magnetic_order": "none"}, "run_times": {"this_property": ["Our DFT code, r²SCAN single point with Bader charges (10 atoms, 512 k-points): 34 s on 4 vCPUs (AMD EPYC)."]}}